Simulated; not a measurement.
{"formula": "SnTa2O6", "space_group": "C2/c", "property": "barrier to an ion's migration", "of": {"ion": "O", "charge": -2, "mechanism": "interstitial", "path": "the easiest"}, "method": {"name": "r²SCAN in a supercell, on paths from nudged elastic bands in the learned potential PET-MAD", "program": "The DFT code, with UPET 0.3.1 and ASE 3.30 for the paths", "known_error": "For insulators' own interstitials we have compared only four barriers with measurements, and plain r²SCAN was 0.2 to 0.4 eV too low for F in three fluorites, and 0.06 for Ag in AgBr."}, "notes": ["The values leave out spin–orbit coupling.", "The remaining notes are on the crystal's structure and ground state.", "The gap in r²SCAN is typically 20 to 30% too narrow, by our tests."], "values": {"barrier_eV": null}, "structure": {"cell": {"a": 17.264, "b": 4.87, "c": 5.556, "beta": 91.38}, "sites": [["Sn", "4e", 0, 0.2289, 0.25], ["Ta", "8f", 0.1699, 0.2434, 0.6635], ["O", "8f", 0.073, 0.08, 0.5945], ["O", "8f", 0.1442, 0.4594, 0.928], ["O", "8f", 0.2188, 0.062, 0.3515]], "relaxed_in": "r²SCAN", "starting_structure": "a calculated one from the Materials Project"}, "ground_state": {"method": "r²SCAN", "program": "dft", "energy_above_hull_meV_per_atom": 0, "magnetic_order": "none"}, "notes_on_the_results": {"notes": ["No barrier is given, since with the charge of O as a simple ion, the interstitial's supercell has no gap left, so either that isn't its charge or the supercell is too small.", "The search ran in the learned potential PET-MAD, in a supercell of 108 atoms that repeats every 11.1 Å, with the crystal's lattice held. The interstitial is made by adding O²⁻, against a uniform background charge.", "As the potential relaxes it in this supercell, without DFT, the interstitial is at (0.01, 0.54, 0.20), with 2 Sn at 1.89 to 2.18 Å and 5 O at 2.51 to 2.89 Å.", "Energies are counted from the interstitial's lowest form, and the potential's values, in the same supercell, are in brackets. Those, and the lengths of the hops, come from structures that the potential relaxed and DFT didn't. The hop calculated in r²SCAN is one of 2.26 Å, with its saddle at −0.72 eV (1.15).", "The potential's own energies, on structures that it relaxed and DFT didn't, give 1.15 eV in this supercell. DFT has no energy for the saddle that limits the path, and each figure that it has fails a check, so it may be far off, and doesn't count as a value.", "In the supercell the potential has 1.15 eV for the saddle that limits its own easiest path, and on the same structures, with no atom moved, a second potential, PET-OMat, has 0.90 eV.", "The remaining notes are on the crystal's structure and ground state.", "The crystal's relaxation began in space group Cc with 18 atoms in the primitive cell, and ended within 0.03 Å of the higher symmetry of space group C2/c."]}, "run_times": {"this_property": ["The learned potential PET-MAD, relaxations and nudged elastic bands for an interstitial's hops (109 atoms, at least 2 paths, minima and saddles relaxed again with 325 atoms): 32 min on 16 vCPUs (Intel Xeon).", "The learned potential PET-MAD, finite-difference Hessian to precondition DFT's steps, 2 runs (109 atoms): 86 to 89 s each on 4 vCPUs (Intel Xeon).", "r²SCAN single point, 13 runs (109 atoms, 1 k-point, charged cell): 39 to 92 s each on 4 vCPUs, summing to 13 min.", "Together these used 9.6 vCPU-hours."]}}